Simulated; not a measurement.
{"formula": "Ba2InRuO6", "space_group": "P-3m1", "property": "a calculation that gave no result", "of": {"calculation": "the electrons' response", "settings": {"functional": "hse06"}}, "method": {"name": "the electrons' response in HSE06, for the crystal as relaxed in r²SCAN", "program": "dft"}, "notes": ["The remaining notes are on the crystal's structure and ground state.", "A real form can lie above another if it is made at high pressure or temperature. DFT can also misrank two forms, as r²SCAN puts rutile above anatase, and hcp Co above bcc.", "r²SCAN can choose the wrong magnetic order, or give one to a crystal that really has none."], "caution": "The crystal's structure or ground state is in some doubt; see the notes after the results.", "structure": {"cell": {"a": 5.862, "c": 14.509}, "sites": [["Ba", "2c", 0, 0, 0.2473], ["Ba", "2d", "1/3", "2/3", 0.0946], ["Ba", "2d", "1/3", "2/3", 0.4019], ["In", "1a", 0, 0, 0], ["In", "2d", "1/3", "2/3", 0.6514], ["Ru", "1b", 0, 0, 0.5], ["Ru", "2d", "1/3", "2/3", 0.8431], ["O", "6i", 0.1561, 0.8439, 0.5778], ["O", "6i", 0.1728, 0.8272, 0.9155], ["O", "6i", 0.513, 0.487, 0.2427]], "relaxed_in": "r²SCAN", "starting_structure": "a measured one from the Crystallography Open Database"}, "ground_state": {"method": "r²SCAN", "program": "dft", "energy_above_hull_meV_per_atom": 29, "magnetic_order": "antiferromagnetic"}, "notes_on_the_results": {"notes": ["It was stopped before it finished.", "The remaining notes are on the crystal's structure and ground state.", "The crystal lies 29 meV per atom above another structure of this formula, one from Alexandria in space group Fm-3m.", "Without a U, the gap in r²SCAN of a compound with moments on an open d shell can be several times too narrow.", "The ground state leaves out spin–orbit coupling, which is strong on Ru, and can change or remove the moments, and with them the order and any gap."]}, "run_times": {"this_calculation": ["HSE06 single point (60 atoms, 12 k-points, spin-polarised): 2.5 min on 16 vCPUs (AMD EPYC).", "HSE06 DFPT permittivity and Born charges with their ground state, unfinished (60 atoms, 12 k-points, spin-polarised): 12 h on 32 vCPUs (AMD EPYC).", "Together these used 396 vCPU-hours."]}}